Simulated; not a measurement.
{"formula": "Ti4Cu2O", "space_group": "Fd-3m", "property": "shifts of the vibrations at Γ with pressure", "method": {"name": "harmonic modes at Γ, from force constants by displacements in r²SCAN, in cells with 2% less and more volume, with the shape and atoms relaxed, in the same magnetic order", "program": "The DFT code, with our own scripts for the modes and their slopes", "known_error": "In our only test on a metal, Sb, the slope was nearly twice the measured one, while in 14 insulators without moments, half of 62 measured slopes, all under 10 cm⁻¹ per GPa, were met within 0.4."}, "notes": ["A Grüneisen parameter is −d ln ν/d ln V, and a slope is that times the frequency over the bulk modulus, both at zero pressure and 0 K.", "In our tests, two codes' Grüneisen parameters differed by up to 0.15 for lines above 170 cm⁻¹, and mostly by up to 0.4 for those from 90 to 150, and none under 90 was compared. For a line near 90 cm⁻¹ that pressure softens fast, they were −5.9 and −4.4.", "The k-points can move a metal's low modes far: in our tests a denser mesh raised one by half in one metal, and made a large imaginary one real in another.", "The remaining notes are on the crystal's structure and ground state.", "r²SCAN can give a metal moments that are too large, or that the real one lacks, and can choose the wrong order."], "caution": "Some of these results are doubtful; see the notes after them.", "structure": {"origin_choice": 2, "cell": {"a": 11.39}, "sites": [["Ti", "16c", 0, 0, 0], ["Ti", "48f", 0.4417, 0.125, 0.125], ["Cu", "32e", 0.2089, 0.2089, 0.2089], ["O", "16d", 0.5, 0.5, 0.5]], "relaxed_in": "r²SCAN", "starting_structure": "a measured one from the Crystallography Open Database"}, "values": {"highest_mode_slope_cm-1_per_GPa": 7.4, "highest_mode_gruneisen_parameter": 2.59, "least_gruneisen_parameter_of_modes_from_50_cm-1": null, "modes": [{"frequency_cm-1": 122, "symmetry": "T1u", "allowed_in": "infrared", "gruneisen_parameter": 1.9, "slope_cm-1_per_GPa": 1.4, "kinetic_energy_and_motion": "Cu 71%, Ti 28%"}, {"frequency_cm-1": 124, "symmetry": "Eu", "allowed_in": "neither Raman nor infrared", "gruneisen_parameter": 0.1, "slope_cm-1_per_GPa": 0.1, "kinetic_energy_and_motion": "Ti 50%, Cu 50%"}, {"frequency_cm-1": 129, "symmetry": "T2u", "allowed_in": "neither Raman nor infrared", "gruneisen_parameter": 0.7, "slope_cm-1_per_GPa": 0.6, "kinetic_energy_and_motion": "Cu 61%, Ti 39%"}, {"frequency_cm-1": 144, "symmetry": "T2g", "allowed_in": "Raman", "gruneisen_parameter": 1.0, "slope_cm-1_per_GPa": 0.9, "kinetic_energy_and_motion": "Cu 85%"}, {"frequency_cm-1": 160, "symmetry": "A2u", "allowed_in": "neither Raman nor infrared", "gruneisen_parameter": 1.4, "slope_cm-1_per_GPa": 1.4, "kinetic_energy_and_motion": "Cu 90%"}, {"frequency_cm-1": 168, "symmetry": "T1u", "allowed_in": "infrared", "gruneisen_parameter": 1.1, "slope_cm-1_per_GPa": 1.1, "kinetic_energy_and_motion": "Cu 51%, Ti 46%"}, {"frequency_cm-1": 169, "symmetry": "Eu", "allowed_in": "neither Raman nor infrared", "gruneisen_parameter": 0.7, "slope_cm-1_per_GPa": 0.7, "kinetic_energy_and_motion": "Ti 80%, Cu 16%"}, {"frequency_cm-1": 170, "symmetry": "T1g", "allowed_in": "neither Raman nor infrared", "gruneisen_parameter": 0.91, "slope_cm-1_per_GPa": 1.0, "kinetic_energy_and_motion": "Cu 72%, Ti 28%"}, {"frequency_cm-1": 172, "symmetry": "A1g", "allowed_in": "Raman", "gruneisen_parameter": null, "slope_cm-1_per_GPa": null, "kinetic_energy_and_motion": "Cu 88%"}, {"frequency_cm-1": 186, "symmetry": "T2u", "allowed_in": "neither Raman nor infrared", "gruneisen_parameter": 0.96, "slope_cm-1_per_GPa": 1.1, "kinetic_energy_and_motion": "Ti 89%"}, {"frequency_cm-1": 186, "symmetry": "Eg", "allowed_in": "Raman", "gruneisen_parameter": 1.29, "slope_cm-1_per_GPa": 1.5, "kinetic_energy_and_motion": "Cu 66%, Ti 34%"}, {"frequency_cm-1": 195, "symmetry": "T2g", "allowed_in": "Raman", "gruneisen_parameter": 1.4, "slope_cm-1_per_GPa": 1.7, "kinetic_energy_and_motion": "Cu 96%"}, {"frequency_cm-1": 202, "symmetry": "Eg", "allowed_in": "Raman", "gruneisen_parameter": 1.34, "slope_cm-1_per_GPa": 1.7, "kinetic_energy_and_motion": "Ti 66%, Cu 34%"}, {"frequency_cm-1": 217, "symmetry": "T2g", "allowed_in": "Raman", "gruneisen_parameter": 0.95, "slope_cm-1_per_GPa": 1.3, "kinetic_energy_and_motion": "Ti 90%"}, {"frequency_cm-1": 222, "symmetry": "T1g", "allowed_in": "neither Raman nor infrared", "gruneisen_parameter": 1.91, "slope_cm-1_per_GPa": 2.6, "kinetic_energy_and_motion": "Ti 88%"}, {"frequency_cm-1": 227, "symmetry": "T1u", "allowed_in": "infrared", "gruneisen_parameter": 1.03, "slope_cm-1_per_GPa": 1.4, "kinetic_energy_and_motion": "Ti 93%"}, {"frequency_cm-1": 235, "symmetry": "T1g", "allowed_in": "neither Raman nor infrared", "gruneisen_parameter": 2.23, "slope_cm-1_per_GPa": 3.2, "kinetic_energy_and_motion": "Ti 84%, Cu 16%"}, {"frequency_cm-1": 239, "symmetry": "A2u", "allowed_in": "neither Raman nor infrared", "gruneisen_parameter": null, "slope_cm-1_per_GPa": null, "kinetic_energy_and_motion": "Ti 98%"}, {"frequency_cm-1": 247, "symmetry": "T1u", "allowed_in": "infrared", "gruneisen_parameter": 1.55, "slope_cm-1_per_GPa": 2.4, "kinetic_energy_and_motion": "Ti 87%"}, {"frequency_cm-1": 254, "symmetry": "T2u", "allowed_in": "neither Raman nor infrared", "gruneisen_parameter": 1.22, "slope_cm-1_per_GPa": 1.9, "kinetic_energy_and_motion": "Ti 76%, Cu 19%"}, {"frequency_cm-1": 254, "symmetry": "A1g", "allowed_in": "Raman", "gruneisen_parameter": null, "slope_cm-1_per_GPa": null, "kinetic_energy_and_motion": "Ti 88%"}, {"frequency_cm-1": 259, "symmetry": "T1u", "allowed_in": "infrared", "gruneisen_parameter": 1.3, "slope_cm-1_per_GPa": 2.1, "kinetic_energy_and_motion": "Ti 93%"}, {"frequency_cm-1": 270, "symmetry": "T2u", "allowed_in": "neither Raman nor infrared", "gruneisen_parameter": 1.46, "slope_cm-1_per_GPa": 2.4, "kinetic_energy_and_motion": "Ti 81%"}, {"frequency_cm-1": 272, "symmetry": "Eu", "allowed_in": "neither Raman nor infrared", "gruneisen_parameter": 1.84, "slope_cm-1_per_GPa": 3.1, "kinetic_energy_and_motion": "Ti 66%, Cu 34%"}, {"frequency_cm-1": 275, "symmetry": "T2g", "allowed_in": "Raman", "gruneisen_parameter": 1.56, "slope_cm-1_per_GPa": 2.7, "kinetic_energy_and_motion": "Ti 92%"}, {"frequency_cm-1": 312, "symmetry": "T2g", "allowed_in": "Raman", "gruneisen_parameter": 1.98, "slope_cm-1_per_GPa": 3.8, "kinetic_energy_and_motion": "Ti 100%"}, {"frequency_cm-1": 337, "symmetry": "T1u", "allowed_in": "infrared", "gruneisen_parameter": 1.86, "slope_cm-1_per_GPa": 3.9, "kinetic_energy_and_motion": "Ti 77%, Cu 23%"}, {"frequency_cm-1": 342, "symmetry": "A2u", "allowed_in": "neither Raman nor infrared", "gruneisen_parameter": 1.75, "slope_cm-1_per_GPa": 3.7, "kinetic_energy_and_motion": "Ti 92%"}, {"frequency_cm-1": 438, "symmetry": "T1u", "allowed_in": "infrared", "gruneisen_parameter": 2.16, "slope_cm-1_per_GPa": 5.9, "kinetic_energy_and_motion": "O 97%; stretches Ti–O"}, {"frequency_cm-1": 441, "symmetry": "T2u", "allowed_in": "neither Raman nor infrared", "gruneisen_parameter": 2.65, "slope_cm-1_per_GPa": 7.2, "kinetic_energy_and_motion": "O 84%, Ti 15%; stretches Ti–O"}, {"frequency_cm-1": 452, "symmetry": "Eu", "allowed_in": "neither Raman nor infrared", "gruneisen_parameter": 2.16, "slope_cm-1_per_GPa": 6.0, "kinetic_energy_and_motion": "O 96%; stretches Ti–O"}, {"frequency_cm-1": 459, "symmetry": "A2u", "allowed_in": "neither Raman nor infrared", "gruneisen_parameter": 2.09, "slope_cm-1_per_GPa": 5.9, "kinetic_energy_and_motion": "O 100%; stretches Ti–O"}, {"frequency_cm-1": 459, "symmetry": "T1u", "allowed_in": "infrared", "gruneisen_parameter": 2.59, "slope_cm-1_per_GPa": 7.4, "kinetic_energy_and_motion": "O 83%, Ti 17%; stretches Ti–O"}], "bulk_modulus_GPa": 161}, "ground_state": {"method": "r²SCAN", "program": "dft", "energy_above_hull_meV_per_atom": 0, "magnetic_order": "ferromagnetic", "kind_of_order_is_decided_in_this_method": false}, "notes_on_the_results": {"notes": ["The lines at 172, 239 and 254 cm⁻¹ move too unevenly on the two sides to have a single slope. Squeezing and stretching give Grüneisen parameters of 2.72 and 0.99 at 172 cm⁻¹; −0.54 and 0.75 at 239 cm⁻¹; 1.51 and 0.53 at 254 cm⁻¹. Any other figure for such a line is the mean of the two sides', and counts as no value.", "If it's really a metal, free electrons largely hide the infrared lines.", "A separate calculation of its harmonic spectrum, by frozen waves, found no imaginary mode at its own wavevectors.", "The remaining notes are on the crystal's structure and ground state.", "The magnetic order is undecided, since the lowest states are too close to rank with confidence."]}, "run_times": {"this_property": ["r²SCAN relaxation in a fixed cell, 3 runs (28 atoms, 6×6×6 k-mesh, spin-polarised): from 49 s (3 steps) to 58 s (4 steps) on 16 vCPUs (AMD EPYC), summing to 2.7 min.", "r²SCAN finite-difference Γ-point phonons with their ground state, 3 runs (28 atoms, 6×6×6 k-mesh, spin-polarised): 31 to 36 min each on 16 vCPUs (AMD EPYC), summing to 1.7 h.", "Together these used 28 vCPU-hours."]}}